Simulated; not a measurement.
{"formula": "Ag2SnF7", "space_group": "C2/c", "property": "electric field gradients and quadrupole couplings", "method": {"name": "r²SCAN", "program": "dft", "known_error": "In our tests on 74 crystals, none a known magnet or with a U, 83 quadrupole couplings lay typically 10% from the measured ones, but small ones can be far off, and in four salts with nearly degenerate d orbitals Fe's Mössbauer splittings were mostly 1.6 to 3 times too large."}, "notes": ["The gradients are for atoms at rest. Vzz is the tensor's principal value of largest size. A site's number counts its element's sites in the structure's order.", "Spin–orbit coupling is left out, which can move the gradients at and beside Sn. In our tests it moved some heavy elements' by next to nothing, and Bi's in Bi₂Se₃ by over half.", "The gradients are those of the magnetic state, whose order, uneven filling of the orbitals or slight distortion can give a site a gradient or an asymmetry that the structure's symmetry forbids. Where it makes a site's atoms differ, the largest is given.", "The remaining notes are on the crystal's structure and ground state.", "r²SCAN can choose the wrong magnetic order, or give one to a crystal that really has none."], "caution": "Some of these results are doubtful; see the notes after them.", "values": {"sites": {"Ag": {"Vzz_1e21_V_per_m2": 8.55, "asymmetry": 0.53, "Vzz_axis": "towards a neighbouring F"}, "Sn": {"Vzz_1e21_V_per_m2": -7.48, "asymmetry": 0.4}, "F1": {"Vzz_1e21_V_per_m2": -12.0, "asymmetry": 0.9}, "F2": {"Vzz_1e21_V_per_m2": 11.9, "asymmetry": 0.32}, "F3": {"Vzz_1e21_V_per_m2": 13.4, "asymmetry": 0.19}, "F4": {"Vzz_1e21_V_per_m2": 9.92, "asymmetry": 0.53}}}, "structure": {"cell": {"a": 11.772, "b": 6.48, "c": 8.548, "beta": 124.18}, "sites": [["Ag", "8f", 0.1929, 0.0708, 0.2923], ["Sn", "4e", 0, 0.6336, 0.25], ["F", "4e", 0, 0.9729, 0.25], ["F", "8f", 0.1423, 0.2989, 0.0184], ["F", "8f", 0.1311, 0.3923, 0.3306], ["F", "8f", 0.1192, 0.2778, 0.6569]], "relaxed_in": "r²SCAN", "starting_structure": "a calculated one from the Alexandria database"}, "ground_state": {"method": "r²SCAN", "program": "dft", "energy_above_hull_meV_per_atom": 28, "magnetic_order": "ferromagnetic", "kind_of_order_is_decided_in_this_method": false}, "notes_on_the_results": {"notes": ["By Löwdin's projections, Ag's d orbitals hold 9.62 electrons, and dxy + dx²−y² − (dxz + dyz)/2 − dz² is +0.30, with z along the axis of Vzz. These counts move charge from anions to cations, so they compare only between sites with like neighbours, and to about 0.03 electron. A positive imbalance makes Vzz more positive, but uneven p orbitals, which aren't counted, often outweigh it.", "Where the asymmetry is near 1, Vzz's sign and axis say little.", "The remaining notes are on the crystal's structure and ground state.", "The magnetic order is undecided, since the lowest states are too close to rank with confidence.", "The gap depends on the order: in r²SCAN and on the same k-points, another state, with opposed spins and no net moment, has a gap that is 0.06 eV wider.", "Without a U, the gap in r²SCAN of a compound with moments on an open d shell can be several times too narrow."]}, "run_times": {"this_property": ["r²SCAN single point with electric field gradients (20 atoms, 192 k-points, spin-polarised): 31 s on 16 vCPUs (AMD EPYC).", "r²SCAN single point (20 atoms, 192 k-points, spin-polarised): 37 s on 16 vCPUs (AMD EPYC).", "Together these used 18 vCPU-minutes."]}}